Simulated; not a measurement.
{"formula": "Ta2NbAl", "space_group": "P4/mmm", "property": "orbital make-up of the electronic states", "method": {"name": "r²SCAN, with Löwdin's projections of the states", "program": "our DFT code", "known_error": "In our tests on 61 crystals, our DFT code and VASP agreed within 0.05 eV on a centre and 1 point on a share nine times in ten, but another choice of orbitals often changes a share by 10 to 60% of itself, and typically moves a centre by 0.1 eV, or by 0.3 for an early metal's d and 0.7 for a metal's p."}, "notes": ["Our DFT code projects the states on free atoms' orbitals, made orthogonal by Löwdin's method, and our own script averages over energy, so counts and shares are approximate.", "A shell's centre is the mean energy of the middle 80% of its filled states, over all its element's atoms, and its marks are the means around their 10% and 90% points. Its count includes its share of the bonds, so a formally empty shell has one too.", "Energies are from the Fermi level, and states are counted down to −17 eV. A shell may have gaps between its marks, so its centre is a mean and needn't be a level. Weight in a distant band can pull a mark far out, and the centre too.", "Densities of states are of both spins, and are converged to about 5%, except beside narrow peaks and in dips. Those at the Fermi level are averaged over about 0.1 eV, so beside a steep edge they take in its tail.", "The rest of the states lies in shells that aren't named, such as most elements' outer s, or in no orbital, as between the atoms. Most metals' empty p shells aren't projected on, so their neighbours' counts and shares take in part of that weight.", "These states are calculated without spin–orbit coupling, which would split Ta 5d."], "structure": {"cell": {"a": 4.414, "c": 3.566}, "sites": [["Ta", "2e", 0, 0.5, 0.5], ["Nb", "1a", 0, 0, 0], ["Al", "1c", 0.5, 0.5, 0]], "relaxed_in": "r²SCAN", "starting_structure": "a calculated one from the Alexandria database"}, "values": {"filled_shells": {"Ta 5d": {"electrons_per_atom": 4.0, "centre_eV": -2.13, "lower_mark_eV": -4.5, "upper_mark_eV": -0.6}, "Nb 4d": {"electrons_per_atom": 4.4, "centre_eV": -2.01, "lower_mark_eV": -4.3, "upper_mark_eV": -0.6}, "Al 3p": {"electrons_per_atom": 2.4, "centre_eV": -2.89, "lower_mark_eV": -5.6, "upper_mark_eV": -0.7}}, "states_at_the_fermi_level_per_eV_per_atom": 0.48, "mean_states_per_eV_per_atom_in_ranges_from_the_fermi_level": {"−1.5 to 0 eV": 0.9, "−0.3 to 0 eV": 0.44, "0 to 0.3 eV": 0.72, "0 to 1.5 eV": 0.63}, "shares_at_the_fermi_level_percent": {"Ta 5d": 67, "Nb 4d": 19, "Al 3p": 4, "the rest": 10}, "states_at_the_fermi_level_per_eV_per_atom_of_its_element": {"Ta 5d": 0.64, "Nb 4d": 0.36, "Al 3p": 0.074}}, "ground_state": {"method": "r²SCAN", "program": "our DFT code", "energy_above_hull_meV_per_atom": 63, "magnetic_order": "none"}, "notes_on_the_results": {"notes": ["Within 1.5 eV of the Fermi level the density of states, per eV and atom and averaged over about 0.1 eV, is highest (1.24) at −1.45 eV. Within 1.5 eV of the Fermi level it is lowest (0.41) at −0.10 eV.", "The remaining notes are on the crystal's structure and ground state.", "Spin–orbit coupling takes the ground state's density of states at the Fermi level from 0.48 to 0.58 per eV per atom."]}, "run_times": {"this_property": ["Our DFT code, r²SCAN single point with density of states (4 atoms, 640 k-points, 4,050-point k-mesh for the density of states): 23 s on 4 vCPUs (Intel Xeon)."]}}